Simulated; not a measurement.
{"formula": "Ba2Ir3AuSn4", "space_group": "P-4m2", "property": "Mössbauer parameters", "of": {"nucleus": "119Sn"}, "method": {"name": "r²SCAN", "program": "dft", "known_error": "In our tests its isomer shifts missed 27 measured ones by 0.12 mm/s on average, and its splittings were typically a quarter off, and too large for tin(II)."}, "notes": ["The parameters are for atoms at rest. Velocities are for the γ ray of 23.87 keV. The splitting has the sign of eQVzz, for the excited level's tabulated quadrupole moment Q of −132 mb (Stone, IAEA, INDC(NDS)-0833, 2021). A site's number counts its element's sites in the structure's order.", "The isomer shift is against CaSnO₃ or SnO₂, from the density at the nucleus by a straight line that is fitted to the measured shifts of 27 sites. How well it ranks similar crystals hasn't been tested.", "Spin–orbit coupling is left out, which can move the gradients at and beside Ir, Au and Sn. In our tests it moved some heavy elements' by next to nothing, and Bi's in Bi₂Se₃ by over half."], "structure": {"cell": {"a": 4.756, "c": 10.636}, "sites": [["Ba", "2g", 0, 0.5, 0.2464], ["Ir", "1a", 0, 0, 0], ["Ir", "2g", 0, 0.5, 0.6223], ["Au", "1b", 0.5, 0.5, 0], ["Sn", "1c", 0.5, 0.5, 0.5], ["Sn", "1d", 0, 0, 0.5], ["Sn", "2g", 0, 0.5, 0.8724]], "relaxed_in": "r²SCAN", "starting_structure": "a calculated one from the Alexandria database"}, "values": {"sites": {"Sn1": {"isomer_shift_mm_per_s": 1.75, "quadrupole_splitting_mm_per_s": 0.39, "Vzz_1e21_V_per_m2": -4.75, "asymmetry": 0, "Vzz_axis": "along c"}, "Sn2": {"isomer_shift_mm_per_s": 1.76, "quadrupole_splitting_mm_per_s": 0.47, "Vzz_1e21_V_per_m2": -5.72, "asymmetry": 0, "Vzz_axis": "along c"}, "Sn3": {"isomer_shift_mm_per_s": 1.76, "quadrupole_splitting_mm_per_s": -0.7, "Vzz_1e21_V_per_m2": 7.83, "asymmetry": 0.71, "Vzz_axis": "at right angles to c"}}, "mean_isomer_shift_mm_per_s": 1.76}, "ground_state": {"method": "r²SCAN", "program": "dft", "energy_above_hull_meV_per_atom": 73, "magnetic_order": "none"}, "notes_on_the_results": {"notes": ["By Löwdin's projections, Sn1's valence shell holds 1.37 s and 2.59 p electrons, of which the p orbital along the axis of Vzz holds 0.93 electrons, and the two across it 0.83 each on average; Sn2's valence shell holds 1.38 s and 2.57 p electrons, of which the p orbital along the axis of Vzz holds 0.92 electrons, and the two across it 0.82 each on average; Sn3's valence shell holds 1.41 s and 2.76 p electrons, of which the p orbital along the axis of Vzz holds 0.93 electrons, and the two across it 0.91 each on average. These counts move charge from anions to cations, so they compare only between sites with like neighbours, and to about 0.03 electron. In our tests an imbalance of under 0.2 electron followed the gradient poorly. In a few test crystals an s electron was worth about +3.6 mm/s of shift, and a p electron −0.4."]}, "run_times": {"this_property": ["r²SCAN single point with electric field gradients (10 atoms, 1,620 k-points): 35 s on 16 vCPUs (AMD EPYC).", "r²SCAN single point with electric field gradients (10 atoms, 768 k-points): 62 s on 4 vCPUs (AMD EPYC).", "r²SCAN single point (10 atoms, 384 k-points): 52 s on 4 vCPUs (AMD EPYC).", "Together these used 17 vCPU-minutes."]}}